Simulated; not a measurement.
{"formula": "Ca2Mn2Ge2N", "space_group": "C2/m", "property": "electric field gradients and quadrupole couplings", "method": {"name": "r²SCAN", "program": "dft", "known_error": "In our tests on 74 crystals, none a known magnet or with a U, 83 quadrupole couplings lay typically 10% from the measured ones, but small ones can be far off, and in four salts with nearly degenerate d orbitals Fe's Mössbauer splittings were mostly 1.6 to 3 times too large."}, "notes": ["The gradients are for atoms at rest. Vzz is the tensor's principal value of largest size. A coupling is the size of eQVzz/h, for the isotope's tabulated quadrupole moment Q (Stone, IAEA, INDC(NDS)-0833, 2021).", "The gradients are those of the magnetic state, whose order, uneven filling of the orbitals or slight distortion can give a site a gradient or an asymmetry that the structure's symmetry forbids. Where it makes a site's atoms differ, the largest is given. An NQR line leaves out the hyperfine field of that order, which would split it.", "The remaining notes are on the crystal's structure and ground state.", "r²SCAN can give a metal moments that are too large, or that the real one lacks, and can choose the wrong order."], "caution": "Some of these results are doubtful; see the notes after them.", "structure": {"cell": {"a": 11.186, "b": 3.876, "c": 7.301, "beta": 128.36}, "sites": [["Ca", "4i", 0.434, 0, 0.7185], ["Mn", "4i", 0.1957, 0, 0.0789], ["Ge", "4i", 0.1413, 0, 0.673], ["N", "2a", 0, 0, 0]], "relaxed_in": "r²SCAN", "starting_structure": "a guess, made by putting other elements into another crystal's structure, and relaxing or resizing it with learned potentials"}, "values": {"sites": {"Ca": {"Vzz_1e21_V_per_m2": -0.99, "asymmetry": 0.74, "isotope": "43Ca", "quadrupole_coupling_size_MHz": 0.977, "highest_NQR_line_MHz": 0.197}, "Mn": {"Vzz_1e21_V_per_m2": -5.99, "asymmetry": 0.81, "Vzz_axis": "towards a neighbouring N", "isotope": "55Mn", "quadrupole_coupling_size_MHz": 47.8, "highest_NQR_line_MHz": 13.0}, "Ge": {"Vzz_1e21_V_per_m2": 8.01, "asymmetry": 0.45, "isotope": "73Ge", "quadrupole_coupling_size_MHz": 37.9, "highest_NQR_line_MHz": 6.22}, "N": {"Vzz_1e21_V_per_m2": -1.3, "asymmetry": 0.67, "isotope": "14N", "quadrupole_coupling_size_MHz": 0.643, "highest_NQR_line_MHz": 0.591}}}, "ground_state": {"method": "r²SCAN", "program": "dft", "energy_above_hull_meV_per_atom": 0, "magnetic_order": "antiferromagnetic"}, "notes_on_the_results": {"notes": ["By Löwdin's projections, Mn's d orbitals hold 5.57 electrons, and dxy + dx²−y² − (dxz + dyz)/2 − dz² is +0.07, with z along the axis of Vzz. These counts move charge from anions to cations, so they compare only between sites with like neighbours, and to about 0.03 electron. A positive imbalance makes Vzz more positive, but uneven p orbitals, which aren't counted, often outweigh it.", "At Ca, Ge and N, a coarser mesh of k-points may change the gradient by up to a quarter, or by 0.04 × 10²¹ V/m² where it is small.", "Where the asymmetry is near 1, Vzz's sign and axis say little."]}, "run_times": {"this_property": ["r²SCAN single point with electric field gradients, 2 runs (7 atoms, spin-polarised): 81 s (1,728 k-points) and 3.0 min (3,300 k-points) on 16 vCPUs (AMD EPYC).", "r²SCAN single point (7 atoms, 756 k-points, spin-polarised): 66 s on 16 vCPUs (AMD EPYC).", "Together these used 87 vCPU-minutes."]}}